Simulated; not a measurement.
{"formula": "HfZr4Cu", "space_group": "P4/mmm", "property": "relaxed structure and formation energy", "method": {"name": "r²SCAN", "program": "dft", "known_error": "On alloys and other crystals with few anions or none in our tests, it missed measured formation enthalpies by 0.05 eV per atom and volumes by 1.5% on average. Its competing phases and elements may have used any of our builds. Put on one zero, their energies agreed within 0.13 meV per atom in nine of ten, but about one magnetic run in fifty ended in another state."}, "notes": ["A learned potential took the relaxation's first steps, and DFT finished it. No distortion of lower symmetry was looked for, except any that an order of spins or orbitals brings, so the crystal may be unstable against one.", "The values with spin–orbit coupling rest on a further run, with no atom moved. All the others leave it out.", "The hull is built from a list of measured and predicted phases of these elements, in the same method. Most of those were relaxed by a learned potential and then loosely by DFT, which in a few left the potential's cell as it was.", "In our tests the cohesive energies of 22 transition metals missed by 0.4 eV per atom on average, and a compound carries its elements' errors in proportion.", "The states at the Fermi level are averaged over about 0.1 eV.", "A label such as Zr1 counts that element's sites, in the structure's order.", "The formation energy is relative to hcp Hf, ω-Zr (lower in r²SCAN than its usual form) and fcc Cu.", "Our list of phases has no other structure of this formula, so none was compared."], "values": {"formation_energy_eV_per_atom": -0.018, "energy_above_hull_meV_per_atom": 61, "cohesive_energy_eV_per_atom": 5.52, "band_gap_eV": 0.0, "states_at_fermi_level_per_eV_per_atom": 1.12, "unenhanced_sommerfeld_coefficient_mJ_per_K2_per_mol_of_atoms": 2.65, "density_g_per_cm3": 7.95, "volume_Å3_per_atom": 21.13, "magnetic_order": "none", "formation_energy_with_spin_orbit_eV_per_atom": -0.02, "band_gap_with_spin_orbit_eV": 0.0, "states_at_fermi_level_with_spin_orbit_per_eV_per_atom": 1.13, "dimensions_of_bonding": 3, "is_polar": false, "nearest_neighbours_Å": {"Zr–Cu": 2.84, "Hf–Zr": 3.18}, "neighbours": {"Hf": "8 Zr at 3.18 Å and 4 Hf at 3.19 Å [cuboctahedron]", "Zr1": "4 Cu at 2.84 Å and 9 Zr (4 at 3.18, 4 at 3.19 and 1 at 3.46 Å)", "Zr2": "4 Hf at 3.18 Å and 8 Zr (4 at 3.18 and 4 at 3.19 Å) [cuboctahedron]", "Cu": "8 Zr at 2.84 Å and 4 Cu at 3.19 Å [distorted cuboctahedron]"}, "lowest_mixture_of_other_formulas": [{"formula": "Zr2Cu", "space_group": "I4/mmm", "share_of_atoms": 0.5, "formation_energy_eV_per_atom": -0.128, "structure_is_from": "the Materials Project"}, {"formula": "HfZr2", "space_group": "P6/mmm", "share_of_atoms": 0.5, "formation_energy_eV_per_atom": -0.03, "structure_is_from": "OQMD"}], "energy_above_that_mixture_meV_per_atom": 61}, "structure": {"cell": {"a": 3.194, "c": 12.43}, "sites": [["Hf", "1a", 0, 0, 0], ["Zr", "2g", 0, 0, 0.361], ["Zr", "2h", 0.5, 0.5, 0.1805], ["Cu", "1d", 0.5, 0.5, 0.5]], "relaxed_in": "r²SCAN", "before_relaxation": {"source": "a calculated one from the Alexandria database", "space_group": "P4/mmm", "cell": {"a": 3.2, "c": 12.462}, "sites": [["Hf", "1a", 0, 0, 0], ["Zr", "2g", 0, 0, 0.3593], ["Zr", "2h", 0.5, 0.5, 0.1784], ["Cu", "1d", 0.5, 0.5, 0.5]]}}, "notes_on_the_results": {"notes": ["No lower state came from starting with parallel or opposed spins."]}, "run_times": {"relaxation_and_ground_state": ["The learned potential PET-MAD, first guess at the structure, which DFT may not use (6 atoms): 18 s on 4 vCPUs (AMD EPYC).", "r²SCAN single point, 11 runs: from 7 s (6 atoms, 256 k-points, light settings) to 26 s (12 atoms, 128 k-points, spin-polarised, light settings) on 4 vCPUs (AMD EPYC), summing to 2.6 min.", "r²SCAN relaxation (6 atoms, 288 k-points, 5 steps): 16 s on 4 vCPUs (AMD EPYC).", "r²SCAN relaxation (6 atoms, 676 k-points, 4 steps): 10 s on 16 vCPUs (AMD EPYC).", "r²SCAN single point with band energies (6 atoms, 324 k-points, bands at 198 k-points): 14 s on 4 vCPUs (AMD EPYC).", "r²SCAN single point with density of states (6 atoms, 243 k-points, 1,944-point k-mesh for the density of states): 13 s on 4 vCPUs (AMD EPYC).", "r²SCAN+SOC single point with density of states (6 atoms, 243 k-points, 1,944-point k-mesh for the density of states): 23 s on 16 vCPUs (AMD EPYC).", "Together these used 23 vCPU-minutes."]}}